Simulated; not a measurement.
{"formula": "C20H18F4N2NiO6", "space_group": "P-1", "property": "electronic permittivity and Born charges", "method": {"name": "HSE06 perturbation theory, with the ions held, on the structure from r²SCAN+rVV10, in its magnetic order", "program": "dft", "known_error": "In our tests of HSE06 on 15 magnetic insulators, beside four in which it gave no value or didn't finish, the electronic permittivity was typically 6% from the measured one, and no crystal's mean error was much over 10%, except in two compounds of Eu, whose values were 20 and 51% too high, but no tested crystal was molecular or hydrogen-bonded or was made of layers or chains."}, "notes": ["The indices and the reflectance, at normal incidence, hold well below the gap and above the vibrations, and the polarisability is by Clausius and Mossotti's relation. A single permittivity is a mean over directions, and the single index and the reflectance follow from the mean electronic permittivity. The principal indices are listed lowest first, and the birefringence is their spread.", "Tensors have x along a and y in the plane of a and b, and a Born tensor is that of the atom at its site's listed position, with a row for each direction of the field. An element's sites are numbered in the structure's order.", "The structure's stability wasn't tested in HSE06.", "The remaining notes are on the crystal's structure and ground state.", "Without a U, the gap in r²SCAN+rVV10 of a compound with moments on an open d shell can be several times too narrow.", "r²SCAN+rVV10 can choose the wrong magnetic order, or give one to a crystal that really has none."], "caution": "The crystal's structure or ground state is in some doubt; see the notes after the results.", "values": {"electronic_permittivity": 2.53, "refractive_index": 1.59, "principal_refractive_indices": [1.463, 1.62, 1.683], "birefringence": 0.22, "reflectance_below_the_gap": 0.052, "electronic_polarisability_Å3_per_formula_unit": 40.4, "electronic_permittivity_tensor": [[2.43, -0.09, -0.32], [-0.09, 2.68, 0.04], [-0.32, 0.04, 2.49]], "born_charges_e": [{"site": "N", "mean": -0.52, "tensor": [[-0.33, -0.05, 0.06], [-0.09, -0.82, 0.17], [0.08, 0.18, -0.41]]}, {"site": "H1", "mean": 0.13, "tensor": [[0.1, -0.01, 0.05], [0.01, 0.16, -0.07], [0.04, -0.06, 0.11]]}, {"site": "H2", "mean": 0.15, "tensor": [[0.13, 0.02, 0.03], [0.01, 0.23, -0.01], [0.04, 0, 0.09]]}, {"site": "H3", "mean": 0.1, "tensor": [[0.16, 0.05, 0.06], [0.02, 0.06, -0.04], [0.04, -0.03, 0.08]]}, {"site": "H4", "mean": 0.74, "tensor": [[0.82, -0.27, -0.73], [-0.21, 0.58, 0.48], [-0.44, 0.3, 0.82]]}, {"site": "H5", "mean": 0.02, "tensor": [[0.1, 0.09, 0.06], [0.04, 0.02, -0.15], [0.01, -0.06, -0.04]]}, {"site": "H6", "mean": -0.03, "tensor": [[0, 0.04, 0.04], [-0.01, -0.07, 0.17], [0.07, 0.09, -0.02]]}, {"site": "H7", "mean": 0.17, "tensor": [[0.19, 0.03, 0.08], [0.03, 0.13, -0.03], [0.03, -0.06, 0.19]]}, {"site": "H8", "mean": 0.13, "tensor": [[0.19, 0.04, 0.02], [0.04, 0.07, 0.03], [0.03, 0.04, 0.14]]}, {"site": "H9", "mean": 0.01, "tensor": [[-0.06, -0.04, -0.09], [0.02, 0.01, 0.03], [-0.05, 0, 0.08]]}, {"site": "Ni", "mean": 2.04, "tensor": [[1.7, 0.08, -0.03], [-0.06, 2.29, 0.04], [-0.11, 0.06, 2.12]]}, {"site": "C1", "mean": -0.23, "tensor": [[-0.26, 0.08, 0.14], [0.13, -0.16, -0.07], [0.12, -0.07, -0.27]]}, {"site": "C2", "mean": 0.63, "tensor": [[0.2, 0.09, 0.04], [-0.25, 1.56, 0.13], [-0.06, -0.07, 0.14]]}, {"site": "C3", "mean": 1.91, "tensor": [[2.37, -0.37, 0.1], [-0.21, 0.86, 1.02], [0.38, 1.01, 2.52]]}, {"site": "C4", "mean": 0.68, "tensor": [[0.74, 0.44, -0.6], [0.68, 0.66, -0.52], [-0.52, -0.4, 0.64]]}, {"site": "C5", "mean": 0.16, "tensor": [[0.11, 0.22, -0.15], [-0.08, 0.23, 0.13], [-0.08, -0.28, 0.16]]}, {"site": "C6", "mean": 0.19, "tensor": [[0.06, -0.19, -0.06], [0.13, 0.41, -0.23], [-0.09, 0.18, 0.09]]}, {"site": "C7", "mean": -0.2, "tensor": [[-0.23, -0.25, 0.07], [-0.02, -0.12, 0.09], [0.09, 0.3, -0.25]]}, {"site": "C8", "mean": -0.22, "tensor": [[-0.11, 0.17, -0.06], [0.02, -0.5, 0.03], [-0.08, -0.16, -0.04]]}, {"site": "C9", "mean": 0.13, "tensor": [[0.07, 0, -0.15], [-0.06, 0.18, 0.01], [-0.12, -0.02, 0.15]]}, {"site": "C10", "mean": 0.54, "tensor": [[0.7, -0.46, 0.01], [-0.36, 0.7, -0.06], [0.05, -0.13, 0.22]]}, {"site": "O1", "mean": -1.53, "tensor": [[-1.1, 0.07, 0.06], [0.04, -1.19, -0.78], [-0.03, -0.8, -2.29]]}, {"site": "O2", "mean": -1.42, "tensor": [[-2.17, 0.25, 0.17], [0.15, -0.72, -0.36], [-0.09, -0.21, -1.36]]}, {"site": "O3", "mean": -1.17, "tensor": [[-1.46, 0.47, 0.25], [0.42, -1.18, -0.3], [0, -0.12, -0.89]]}, {"site": "F1", "mean": -0.69, "tensor": [[-0.24, 0.05, 0.05], [0.11, -1.54, -0.1], [0.05, -0.08, -0.28]]}, {"site": "F2", "mean": -0.71, "tensor": [[-0.81, -0.51, 0.54], [-0.49, -0.69, 0.4], [0.58, 0.44, -0.65]]}]}, "structure": {"cell": {"a": 7.04, "b": 9.173, "c": 9.312, "alpha": 103.7, "beta": 100.35, "gamma": 115.22}, "sites": [["N", "2i", 0.1207, 0.1978, 0.9066], ["H", "2i", 0.0848, 0.3703, 0.0708], ["H", "2i", 0.1701, 0.0467, 0.7318], ["H", "2i", 0.2577, 0.6127, 0.9802], ["H", "2i", 0.3422, 0.167, 0.2233], ["H", "2i", 0.3481, 0.8718, 0.0381], ["H", "2i", 0.3403, 0.9183, 0.2337], ["H", "2i", 0.3356, 0.273, 0.6198], ["H", "2i", 0.3883, 0.565, 0.7477], ["H", "2i", 0.4146, 0.9584, 0.8088], ["Ni", "1a", 0, 0, 0], ["C", "2i", 0.056, 0.3892, 0.4054], ["C", "2i", 0.0911, 0.6699, 0.5141], ["C", "2i", 0.1201, 0.2723, 0.3062], ["C", "2i", 0.1449, 0.5613, 0.4209], ["C", "2i", 0.1443, 0.3539, 0.9723], ["C", "2i", 0.1909, 0.1734, 0.7827], ["C", "2i", 0.2395, 0.4889, 0.9197], ["C", "2i", 0.2852, 0.3006, 0.7215], ["C", "2i", 0.3121, 0.4625, 0.7919], ["C", "2i", 0.4048, 0.9737, 0.1496], ["O", "2i", 0.0271, 0.8344, 0.8222], ["O", "2i", 0.3083, 0.2919, 0.3586], ["O", "2i", 0.3274, 0.0887, 0.122], ["F", "2i", 0.1771, 0.8338, 0.5202], ["F", "2i", 0.2789, 0.6238, 0.3396]], "relaxed_in": "r²SCAN+rVV10", "starting_structure": "a measured one from the Crystallography Open Database"}, "ground_state": {"method": "r²SCAN+rVV10", "program": "dft", "energy_above_hull_meV_per_atom": 294, "magnetic_order": "ferromagnetic", "kind_of_order_is_decided_in_this_method": false}, "notes_on_the_results": {"notes": ["The remaining notes are on the crystal's structure and ground state.", "The crystal's relaxation moved far from the starting structure.", "Its volume ends 7% smaller and its cell's a ends 11% shorter than in the measured structure from which it began. The calculation leaves out thermal and zero-point expansion.", "The magnetic order is undecided, since the lowest states are too close to rank with confidence. The spins lie 7.0 Å or more apart and hardly couple, so they would be paramagnetic at all but the lowest temperatures."]}, "run_times": {"this_property": ["HSE06 single point (51 atoms, 8 k-points, spin-polarised): 55 s on 16 vCPUs (Intel Xeon).", "HSE06 DFPT permittivity and Born charges with their ground state (51 atoms, 8 k-points, further k-points of its own for the field's response, spin-polarised): 8.5 min on 32 vCPUs (Intel Xeon).", "Together these used 4.8 vCPU-hours."]}}